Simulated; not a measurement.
{"formula": "AsP3", "space_group": "Pm", "property": "spin–orbit splittings at the band edges", "method": {"name": "r²SCAN with spin–orbit coupling", "program": "dft", "known_error": "In our tests on 11 semiconductors with no atom heavier than tellurium, r²SCAN's split-off energies were typically 5% under the measured ones (in Carrier and Wei, arXiv:cond-mat/0403409), while its gaps are usually too narrow, and its spin splittings have had only one test against measurement (Sakano et al., arXiv:1205.3005)."}, "notes": ["The bands, and so the gap, were made self-consistent with spin–orbit coupling, with no atom moved.", "Coordinates of k are in the reciprocal axes of the conventional cell."], "caution": "Some of these results are doubtful; see the notes after them.", "values": {"r²SCAN_gap_without_the_coupling_eV": 0.07, "r²SCAN_gap_with_the_coupling_eV": 0.07, "valence_top_at": "near k = (0.1, 0, −0.29)", "conduction_bottom_at": "zone-boundary point k = (0, 0, 0.5)", "valence_spin_splitting_meV": 4, "conduction_spin_splitting_meV": 0, "conduction_spin_splitting_coefficient_α_eV_Å": 0.19}, "structure": {"cell": {"a": 4.544, "b": 3.38, "c": 5.698, "beta": 104.7}, "sites": [["As", "1a", 0, 0, 0], ["P", "1a", 0.0514, 0, 0.5908], ["P", "1b", 0.3761, 0.5, 0.5952], ["P", "1b", 0.6432, 0.5, 0.9822]], "relaxed_in": "r²SCAN+rVV10", "starting_structure": "a calculated one from the Alexandria database"}, "ground_state": {"method": "r²SCAN+rVV10", "program": "dft", "energy_above_hull_meV_per_atom": 40, "magnetic_order": "none"}, "notes_on_the_results": {"notes": ["r²SCAN's gap with the coupling, 0.07 eV, is well under HSE06's with spin–orbit coupling, 0.39, which can make the spin splittings many times too large.", "Without the coupling, neither edge is a threefold level that lies clear of the other bands, so no split-off energy is given.", "Spins at the valence edge: the band's two branches lie 4.5 meV apart. The edge is a valley away from the k-points at which time reversal makes them meet, so it has no linear coefficient. Of such points the band comes nearest to the edge at the zone-boundary point k = (0, 0, 0.5), 143 meV lower, near which its branches part by 2αk, with α of 0.12 eV Å along [2 0 1], under 0.05 along [0 1 0], and next to nothing at right angles to both.", "Spins at the conduction edge: the band's two branches lie within 1 meV of each other. Near the zone-boundary point k = (0, 0, 0.5) they part by 2αk, with a linear coefficient α of 0.19 eV Å roughly along [1 0 −1] and next to nothing across it. The spins keep mostly to one axis, along [0 1 0]. Their component along it makes up 100% of their squared length, with each direction of k weighted by its splitting squared. Rashba's pattern makes up 48% of the spins' squared length, with the same weights.", "The remaining notes are on the crystal's structure and ground state.", "In r²SCAN+rVV10, a gap as narrow as this crystal's is often half the real one, or less."]}, "run_times": {"this_property": ["r²SCAN single point, 2 runs (4 atoms): 6 s (100 k-points) and 14 s (420 k-points) on 4 vCPUs (Intel Xeon).", "r²SCAN single point with band energies, 3 runs (4 atoms, 280 k-points): from 8 s (bands at 40 k-points) to 23 s (bands at 390 k-points) on 4 vCPUs (Intel Xeon), summing to 46 s.", "r²SCAN+SOC single point with band energies (4 atoms, 160 k-points, with a search for the band edges over many further k-points): 17 s on 16 vCPUs (Intel Xeon).", "Together these used 8.9 vCPU-minutes."]}}